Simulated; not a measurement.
{"fragment": "C2H5", "formula": "C2H5", "covered_by": "CO*, 12 in the cell, or 10.7 a nm²", "face": "Mo(110)", "about": "Part of a network of reactions for the thermal atomic layer deposition of Mo on itself. The slab was cut from the crystal at rev-vdW-DF2's lattice (a = 3.149 Å), and is 6.7 Å thick, with its lowest 50% of atoms held. In rev-vdW-DF2's tests of this slab with Cl, CO and an adatom, a finer k-mesh than the energies' moved an energy of adsorption by up to 0.03 eV (1.5%), a wider cell (where the site was the same) by 0.02 eV (0.8%), and more held layers by 0.02 eV (0.9%), where the percentages are of those energies' mean size. ", "method": "Plane-wave PAW DFT in our DFT code. rev-vdW-DF2 made the structures and vibrations, from starts that learned potentials proposed, and r²SCAN+rVV10, optB88-vdW and RPBE are single points on those structures. optB88-vdW is close kin to rev-vdW-DF2, so their agreement shows little. RPBE has no dispersion, so it binds large fragments too weakly, to the slab and to each other. A star marks what is adsorbed. Energies are electronic, with no zero-point energy unless they say so. PET-MAD ran with D3 dispersion. The slab is Mo64, with its lowest 32 atoms held, in a cell of 1.12 nm² by 22.5 Å, with a dipole correction. Its k-mesh is 2×2 shifted for structures and 3×3 for energies, which are extrapolated from a Gaussian smearing of 0.2 eV. Each energy had a search for lower electronic states. rev-vdW-DF2's also tested for a magnet, and the other methods have spin only where it found one. In a bond or a structure the slab's atoms are marked (s) and the layer's (l), and z is from the slab's highest atom under the layer alone. Atoms count as bonded within 1.22 times the sum of their covalent radii plus 0.1 Å, and hollows of different stacking aren't told apart. Wavenumbers are with the slab held still, so by the reduced mass the stretch of a bond to one of its atoms is too low, by up to about half where that atom is much the lighter. The layer is held still too, so the stretch of a heavy atom's bond to one of its light atoms can be several times too low. The layer's copies are spectators, and whatever the equation names is added to them. Every structure has that same count, which stay whole on the slab but are arranged anew, and its energy is taken against the layer alone, as its own search arranged it, which needn't be the lowest way. What is added can squeeze the spectators into the rest of a small cell, which can cost more than on a wide face at this coverage. Only a metal atom that is added, bare or in a complex, may bond to spectators, and not if one of its ligands is their like. Any other bond to one counts as another species, and so as another step. Whether such a layer would form, or last at a process's temperature, isn't tested here.", "the_layer_alone_in_rev-vdW-DF2": {"copies_by_their_bonds": {"C to 1 Mo": 8, "C to 3 Mo": 4}}, "known_errors": ["Against 9 binding energies of H, O and small molecules on Ru, Rh and Ir, derived from measurements, the mean absolute error was 0.33 eV (29% of the mean size) in rev-vdW-DF2, 0.49 (43%) in r²SCAN+rVV10, 0.33 (29%) in optB88-vdW and 0.29 (25%) in RPBE. In rev-vdW-DF2, all of them were too strong. RPBE's error is mostly that of NH₃ and two alkanes, which it binds too weakly or not at all. In rev-vdW-DF2, 7 differences between them of over 0.2 eV (0.61 on average) were 25% off, and 100% had the right sign. So rev-vdW-DF2 missed our pass mark (0.2 eV and 25%, with differences under 50% off and 85% right in sign). Trends between faces are barely tested. No measured case had a halogen, a precursor or a large ligand, or was on Mo or a compound.", "That check is of clean faces. Among spectators only two values were checked, water's binding among O on Ru and CO's barrier to burning among O on Rh (with 0.44 of a layer, against the measured 0.5), and the mean absolute error was 0.18 eV (20% of the mean size) in rev-vdW-DF2, 0.33 (37%) in r²SCAN+rVV10, 0.18 (21%) in optB88-vdW and 0.27 (30%) in RPBE. These are too few for a pass.", "A lower arrangement may exist. A fragment that is no step's reactant has seldom had such a start.", "Of 161 random states and tops on covered faces, a search twice as long from another seed found one lower by over 0.1 eV for 29 (18%), by 1.12 eV at most, and only a higher one for 25. It found one for 1 of the 2 that had none.", "In 14 random cases with no spin in the narrower cells, VASP's r²SCAN+rVV10 gave the saddles' heights over their two ends within 0.008 eV of this program's on average (1.0% of their mean size), and 0.04 eV at worst."], "search": "The learned potential PET-MAD relaxed 72 starts, and then 32 changes to the lowest. Some were set aside, as it bonded to a spectator (18 starts). Another learned potential relaxed the lowest again. DFT relaxed 5 of the proposed structures.", "reaction": "2 CH4(g) → C2H5* + 1.5 H2(g)", "its_energy_eV": {"covered": {"rev-vdW-DF2": 1.42, "r²SCAN+rVV10": 1.22, "optB88-vdW": 1.66, "RPBE": 3.33, "range": "2.11 eV, 111% of their mean size (0.44 eV without RPBE)", "signs": "agree"}, "clean": {"rev-vdW-DF2": 0.4, "r²SCAN+rVV10": 0.38, "optB88-vdW": 0.49, "RPBE": 1.32}}, "rise_from_the_clean_face_eV": {"rev-vdW-DF2": 1.02, "r²SCAN+rVV10": 0.85, "optB88-vdW": 1.17, "RPBE": 2.0, "range": "1.15 eV, 91% of their mean size (0.32 eV without RPBE)", "signs": "agree"}, "in_rev-vdW-DF2": {"bonded": "C to 3 Mo; H to 1 Mo (×2); C to 1 Mo", "bonded_on_the_clean_face": "C to 3 Mo; H to 1 Mo (×3); C to 1 Mo", "bonds_to_the_slab_Å": {"C1–Mo(s)": [2.34, 2.39, 2.48], "H2–Mo(s)": [2.12], "C4–Mo(s)": [2.45], "H7–Mo(s)": [2.0]}, "own_bonds_Å": {"C1–H2": 1.13, "C1–H3": 1.1, "C1–C4": 1.52, "C4–H5": 1.09, "C4–H6": 1.1, "C4–H7": 1.16}, "bader_charge_e": -0.31, "bader_charges_e": {"C1": -0.46, "H2": -0.01, "H3": 0.08, "C4": -0.07, "H5": 0.09, "H6": 0.1, "H7": -0.04}, "work_function_eV": {"the_layer_alone": 6.63, "with_it": 6.44}, "wavenumbers_cm-1": "215 236 298 309 340 432 552 891 937 1005 1128 1220 1280 1316 1390 1542 2330 2618 2945 2970 3060", "to_the_nearest_spectators_Å": ["H3–O(l) 2.28", "H5–O(l) 2.31", "H7–C(l) 2.52"], "structure_Å": "C1 0.00 0.00 1.73; H2 -0.01 -1.11 1.95; H3 -0.92 0.39 2.21; C4 1.19 0.60 2.47; H5 0.97 1.58 2.89; H6 1.56 -0.07 3.26; H7 2.17 0.68 1.86; Mo(s) -0.35 -1.68 -0.06; Mo(s) -1.30 0.88 -0.08; Mo(s) 1.37 0.87 0.04; O(l) -3.08 0.11 2.88; O(l) -1.04 2.72 2.79; C(l) 3.53 2.80 1.88"}, "run_times": ["a search for a fragment's layers with the learned potential PET-MAD (104 atoms): 2,762 s on 16 vCPUs (AMD EPYC).", "anneals by molecular dynamics, and relaxations with a learned potential, and not DFT (88 atoms): 91 s on one shared H100.", "relaxations with a learned potential, and not DFT, 2 runs (88 to 95 atoms): 1 to 2 s each on one shared H100.", "rev-vdW-DF2 relaxation of a slab in our DFT code, 9 runs (88 to 95 atoms): 81 to 599 s each on 16 vCPUs (AMD EPYC, Intel Xeon).", "rev-vdW-DF2 single point on a slab in our DFT code, with a search for lower electronic states, 3 runs (88 to 95 atoms): 35 to 554 s each on 16 vCPUs (AMD EPYC, Intel Xeon).", "a search for a fragment's poses with the learned potential PET-MAD (71 atoms): 98 s on 16 vCPUs (AMD EPYC).", "a search for a fragment's poses among spectators with the learned potential PET-MAD (95 atoms): 362 s on 16 vCPUs (Intel Xeon).", "r²SCAN+rVV10 single point on a slab in our DFT code, with a search for lower electronic states, 2 runs (88 to 95 atoms): 129 to 358 s each on 16 vCPUs (AMD EPYC, Intel Xeon).", "optB88-vdW single point on a slab in our DFT code, with a search for lower electronic states, 2 runs (88 to 95 atoms): 46 to 55 s each on 16 vCPUs (AMD EPYC).", "RPBE single point on a slab in our DFT code, with a search for lower electronic states, 2 runs (88 to 95 atoms): 42 to 88 s each on 16 vCPUs (AMD EPYC, Intel Xeon).", "rev-vdW-DF2 force constants of an adsorbate by finite differences in our DFT code, 2 runs (95 atoms): 268 to 360 s each on 16 vCPUs (AMD EPYC)."]}